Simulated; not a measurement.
{"formula": "TbInO3", "space_group": "P6_3cm", "property": "relaxed structure and ground state", "method": {"name": "PBE+D3", "program": "our DFT code", "in_general": "The crystal is relaxed with density functional theory in our DFT code, a plane-wave PAW code, using PBE+D3, with spin. That is PBE, a GGA functional, with the D3(BJ) correction for dispersion forces. DFT starts from a learned potential's guess (PET-MAD or PET-OMat) where that lies near the starting structure, and from the starting structure too where the guess goes far. A few collinear magnetic orders are tried wherever a moment survives, and the relaxation keeps the starting symmetry unless such an order lowers it. All this is at 0 K, for perfectly ordered crystals, without zero-point energy, spin–orbit coupling or a Hubbard U.", "caveats": ["Holding 4f in the core can leave false steps in formation energy against La and Lu, which keep it in the valence. We haven't measured them in PBE+D3. A frozen 4f shell overstates the lanthanides' contraction. In our r²SCAN tests against measured cells, insulators' volumes were typically 2% too large with Pr or Nd and 1 to 2% too small with Dy to Tm, against 0.5% too large with Y, La or Lu.", "Tb's filled 4f level can really lie above the anions' bands, and narrow the gap greatly. Tb₂O₃'s measured optical gap is 3.8 eV (quoted by Gillen et al., arXiv:1208.0503), while in our test HSE06 gave 5.1 with that shell frozen.", "Our PAW files hold the 4f electrons of Tb in the core, as those of a trivalent ion, so its 4f moments and levels are left out unless a method treats that shell by name."]}, "notes": ["Tb is calculated as trivalent, with its 4f electrons held in the core, so their moment and levels are left out. Its PAW file is pslibrary's, regenerated by Quantum ESPRESSO 7.5's atomic code with an added f projector that was set by agreement with VASP."], "structure": {"cell": {"a": 6.335, "c": 12.324}, "sites": [["Tb", "2a", 0, 0, 0], ["Tb", "4b", "1/3", "2/3", 0.0371], ["In", "6c", 0.3335, 0, 0.271], ["O", "2a", 0, 0, 0.3037], ["O", "4b", "1/3", "2/3", 0.2411], ["O", "6c", 0.3048, 0, 0.0996], ["O", "6c", 0.3635, 0, 0.4403]], "relaxed_in": "PBE+D3", "starting_structure": "a measured one from the Crystallography Open Database", "before_relaxation": {"space_group": "P6_3cm", "cell": {"a": 6.309, "c": 12.307}, "sites": [["Tb", "2a", 0, 0, 0], ["Tb", "4b", "1/3", "2/3", 0.0321], ["In", "6c", 0.334, 0, 0.2688], ["O", "2a", 0, 0, 0.3], ["O", "4b", "1/3", "2/3", 0.246], ["O", "6c", 0.317, 0, 0.1001], ["O", "6c", 0.3654, 0, 0.4367]]}}, "values": {"volume_Å3_per_atom": 14.28, "density_g_per_cm3": 7.48, "formation_energy_eV_per_atom": -2.625, "band_gap_eV": 2.1, "least_direct_gap_eV": 2.23, "magnetic_order_without_4f_moments": "none"}, "measured": ["Measured at an unlisted temperature: a = 6.309 Å and c = 12.307 Å (Min et al., Crystals, 2023; COD 1568586). The relaxed volume is 1.0% larger. In the measured cell, the relaxed fractional coordinates put every atom within 0.08 Å of its measured place."], "notes_on_the_results": {"notes": ["Relaxed TbInO₃: space group P6_3cm, 30 atoms in the primitive cell, 14.28 Å³ per atom, 7.48 g/cm³", "Neighbours: Tb1 and Tb2 have 7 O at 2.29 to 2.51 Å. In has 5 O at 2.10 to 2.15 Å [InO₅ trigonal bipyramid]. O1 and O2 have 3 In at 2.14 to 2.15 Å and 1 Tb at 2.42 to 2.51 Å. O3 and O4 have 1 In at 2.10 to 2.12 Å and 3 Tb at 2.29 to 2.42 Å. The shortest Tb–In distance is 3.53 Å, In–In 3.66 Å and Tb–Tb 3.66 Å.", "Formation energy: −2.625 eV per atom, from hcp Tb (space group P6_3/mmc), fcc In (space group Fm-3m, not its usual form) and O₂ molecules.", "Holding 4f in the core can leave false steps in formation energy against La and Lu, which keep it in the valence. We haven't measured them in PBE+D3. A frozen 4f shell overstates the lanthanides' contraction. In our r²SCAN tests against measured cells, insulators' volumes were typically 2% too large with Pr or Nd and 1 to 2% too small with Dy to Tm, against 0.5% too large with Y, La or Lu. Tb's filled 4f level can really lie above the anions' bands, and narrow the gap greatly. Tb₂O₃'s measured optical gap is 3.8 eV (quoted by Gillen et al., arXiv:1208.0503), while in our test HSE06 gave 5.1 with that shell frozen.", "Magnetism: no moments survive from a start with parallel spins. Tb's 4f moment is left out, since its 4f electrons are held in the core.", "Band gap (PBE+D3): 2.10 eV, indirect, from a point near k = (0.38, 0, 0) to Γ. The least direct gap is 2.23 eV, at Γ. Here k is in the reciprocal axes of the conventional cell."]}, "run_times": {"this_calculation": ["The learned potential PET-OMat, first guess at the structure, which DFT may not use (30 atoms): 9 s on 4 vCPUs (AMD EPYC).", "Our DFT code, PBE+D3 single point, 2 runs (30 atoms): 21 s (108 k-points) and 34 s (32 k-points, spin-polarised) on 4 vCPUs (AMD EPYC).", "Our DFT code, PBE+D3 relaxation (30 atoms, 32 k-points, 6 steps): 67 s on 4 vCPUs (AMD EPYC).", "Our DFT code, PBE+D3 single point with band energies (30 atoms, 32 k-points, bands at 40 k-points): 36 s on 16 vCPUs (Intel Xeon).", "Our DFT code, PBE+D3 single point with band energies (30 atoms, 32 k-points, bands at 13 k-points): 32 s on 4 vCPUs (AMD EPYC).", "s-dftd3, D3 dispersion energies at several volumes (30 atoms): 2 s on 4 vCPUs (AMD EPYC).", "Together these used 21 vCPU-minutes."]}}